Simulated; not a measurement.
{"formula": "Ba3NiNb2O9", "space_group": "P-3m1", "property": "relaxed structure and formation energy", "method": {"name": "r²SCAN+U (U = 2.4 eV on Ni)", "program": "dft", "known_error": "On oxides and halides with a U in our tests, it missed measured formation enthalpies by 0.03 eV per atom and volumes by 1% on average. Its competing phases and elements may have used any of our builds. Put on one zero, their energies agreed within 0.13 meV per atom in nine of ten, but about one magnetic run in fifty ended in another state."}, "notes": ["A learned potential took the relaxation's first steps, and DFT finished it. No distortion of lower symmetry was looked for, except any that an order of spins or orbitals brings, so the crystal may be unstable against one.", "The hull is built from a list of measured and predicted phases of these elements, in the same method. Most of those were relaxed by a learned potential and then loosely by DFT, which in a few left the potential's cell as it was.", "The energies of the metals with a U, and of O₂, F₂ and Cl₂, each have a shift that is fitted to measured formation enthalpies.", "A label such as Ba1 counts that element's sites, in the structure's order.", "The formation energy is relative to bcc Ba, Ni's fitted energy, bcc Nb and O₂'s fitted energy.", "Our list of phases has no other structure of this formula, so none was compared.", "The relaxed crystal is itself among the listed phases, one from the Materials Project.", "Its gap is called direct or indirect in the zone of the magnetic cell, which is twice as large as the crystal's primitive cell and folds its bands.", "In our tests on oxides of divalent Mn or Ni, the gap in r²SCAN with a U was mostly too narrow, by up to 1.8 eV.", "r²SCAN+U can choose the wrong magnetic order, or give one to a crystal that really has none."], "structure": {"cell": {"a": 5.767, "c": 7.084}, "sites": [["Ba", "1a", 0, 0, 0], ["Ba", "2d", "1/3", "2/3", 0.3357], ["Ni", "1b", 0, 0, 0.5], ["Nb", "2d", "1/3", "2/3", 0.8214], ["O", "3e", 0.5, 0, 0], ["O", "6i", 0.1713, 0.8287, 0.6741]], "relaxed_in": "r²SCAN+U (U = 2.4 eV on Ni)", "before_relaxation": {"source": "a calculated one from the Open Quantum Materials Database", "space_group": "P-3m1", "cell": {"a": 5.775, "c": 7.1}, "sites": [["Ba", "1a", 0, 0, 0], ["Ba", "2d", "1/3", "2/3", 0.336], ["Ni", "1b", 0, 0, 0.5], ["Nb", "2d", "1/3", "2/3", 0.8204], ["O", "3e", 0.5, 0, 0], ["O", "6i", 0.1694, 0.8306, 0.6721]]}}, "values": {"formation_energy_eV_per_atom": -3.052, "energy_above_hull_meV_per_atom": 0, "band_gap_eV": 3.35, "gap_is_direct": false, "least_direct_gap_eV": 3.5, "density_g_per_cm3": 6.51, "volume_Å3_per_atom": 13.6, "magnetic_order": "antiferromagnetic", "kind_of_order_is_decided_in_this_method": true, "net_moment_μB_per_formula_unit": 0.0, "dimensions_of_bonding": 3, "is_polar": false, "nearest_neighbours_Å": {"Nb–O": 1.93, "Ni–O": 2.11, "Ba–O": 2.87}, "neighbours": {"Ba1": "12 O (6 at 2.87 and 6 at 2.88 Å) [BaO₁₂ cuboctahedron]", "Ba2": "12 O (6 at 2.88, 3 at 2.89 and 3 at 2.90 Å) [BaO₁₂ cuboctahedron]", "Ni": "6 O at 2.11 Å [NiO₆ octahedron]", "Nb": "6 O (3 at 1.93 and 3 at 2.09 Å) [NbO₆ octahedron, angles 87 to 93°]", "O1": "2 Nb at 2.09 Å (180° apart) and 4 Ba (2 at 2.88 and 2 at 2.90 Å)", "O2": "1 Nb at 1.93 Å, 1 Ni at 2.11 Å (Nb–O–Ni 177°) and 4 Ba (1 at 2.87, 2 at 2.88 and 1 at 2.89 Å)"}, "shortest_distances_of_other_pairs_Å": {"Ba–Nb": 3.44, "Ba–Ni": 3.53}, "lowest_mixture_of_other_formulas": [{"formula": "Ba5Nb4O15", "space_group": "P-3m1", "share_of_atoms": 0.533, "formation_energy_eV_per_atom": -3.303, "structure_is_from": "the Materials Project"}, {"formula": "Ba4Nb2O9", "space_group": "P6_3/m", "share_of_atoms": 0.333, "formation_energy_eV_per_atom": -3.234, "structure_is_from": "the Materials Project"}, {"formula": "NiO", "space_group": "Fm-3m", "share_of_atoms": 0.133, "formation_energy_eV_per_atom": -1.234, "structure_is_from": "the Materials Project"}], "energy_above_that_mixture_meV_per_atom": -48}, "measured": ["Measured: density 6.554 g/cm³ (1:2 ordered hexagonal perovskite, theoretical density from lattice parameters).", "Measured: saturation moment per atom 0.1467 μB (polycrystal, in a saturating field, 1.4 K, high-field DC magnetization)."], "notes_on_the_results": {"notes": ["Through its 12 O, Ba1 shares faces with 6 Ba, 2 Ni and 6 Nb, and corners with 12 Ba. Through its 12 O, Ba2 shares faces with 6 Ba, 3 Ni and 5 Nb, and corners with 12 Ba. Through its 6 O, Ni shares faces with 8 Ba, and corners with 6 Nb. Through its 6 O, Nb shares faces with 8 Ba, and corners with 3 Ni and 3 Nb (Nb–O–Nb 180°).", "Occupations of the d shells' natural orbitals, out of 1 for each spin, with U = 2.4 eV on Ni: Ni, majority 1.00 × 3, 0.99 × 2 and minority 0.99 × 3, 0.13 × 2."]}, "run_times": {"relaxation_and_ground_state": ["r²SCAN+U single point, 4 runs: from 10 s (15 atoms, 4×4×4 k-mesh, spin-polarised, light settings) to 19 s (30 atoms, 32 k-points, spin-polarised, light settings) on 4 vCPUs (AMD EPYC), summing to 55 s.", "r²SCAN+U single point, 5 runs (spin-polarised): from 9 s (15 atoms, 243 k-points) to 29 s (30 atoms, 144 k-points) on 16 vCPUs (AMD EPYC), summing to 73 s.", "r²SCAN+U relaxation (15 atoms, 4×4×4 k-mesh, spin-polarised, 7 steps): 10 s on 16 vCPUs (AMD EPYC).", "r²SCAN+U single point with band energies, 3 runs (30 atoms, 144 k-points, spin-polarised): from 27 s (bands at 10 k-points) to 37 s (bands at 72 k-points) on 16 vCPUs (AMD EPYC), summing to 99 s.", "Together these used 52 vCPU-minutes."]}}